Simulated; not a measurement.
{"formula": "BaMnFeF7", "space_group": "C2/c", "property": "effective masses", "method": {"name": "r²SCAN+U without spin–orbit coupling or phonons, as the bare bands' conductivity masses, averaged over each edge's carriers at 300 K", "program": "The DFT code and BoltzTraP2 26.3.1"}, "notes": ["A carrier's mass is the harmonic mean over directions.", "The distance to the next band is the least at one k-point, among the states within 0.1 eV of the edge.", "A density-of-states mass is that of one band with both spins which would hold as many carriers.", "The moments are held in their order, which a real crystal may have lost at 300 K. Another order, even of nearly the same energy, can halve or double a heavy mass.", "Values are capped at 50 mₑ. A heavier mass is only rough, and the interpolation's noise can make it far too light.", "These masses can depend strongly on the U, and with the same U two codes differed by a quarter in one of our tests. Real carriers in such a crystal may hop as small polarons, which are left out.", "Coordinates of k are in the reciprocal axes of the conventional cell.", "The remaining notes are on the crystal's structure and ground state.", "In our tests on five chlorides and bromides, the gap in r²SCAN with a U was up to 1.5 eV too narrow. We have tested no fluoride, whose gap may be several eV too narrow.", "r²SCAN+U can choose the wrong magnetic order, or give one to a crystal that really has none."], "caution": "Some of these results are doubtful; see the notes after them.", "values": {"electron_mass_mₑ": "over 50", "electron_masses_by_direction_mₑ": {"along b": "over 50", "at 10° from the normal to the bc plane": "over 50", "at 10° from c": "over 50"}, "electron_density_of_states_mass_mₑ": 31, "effective_density_of_conduction_states_at_300_K_per_cm3": 4.3e+21, "conduction_bottom_at": "Γ", "distance_to_the_next_conduction_band_of_its_spin_eV": 0.0, "distance_to_the_conduction_bottom_of_the_other_spin_eV": 3.11, "hole_mass_mₑ": 21, "hole_masses_by_direction_mₑ": {"along c": 9.7, "along b": 29, "along a": "over 50"}, "hole_density_of_states_mass_mₑ": 9.1, "effective_density_of_valence_states_at_300_K_per_cm3": 6.9e+20, "valence_top_at": "zone-boundary point k = (0.5, 0.5, 0)", "distance_to_the_next_valence_band_of_its_spin_eV": 0.0, "distance_to_the_valence_top_of_the_other_spin_eV": 2.12}, "structure": {"cell": {"a": 13.796, "b": 5.317, "c": 14.74, "beta": 90.86}, "sites": [["Ba", "8f", 0.1905, 0.4537, 0.121], ["Mn", "4a", 0, 0, 0], ["Mn", "4e", 0, 0.9577, 0.25], ["Fe", "8f", 0.1184, 0.5001, 0.3742], ["F", "8f", 0.008, 0.3785, 0.6607], ["F", "8f", 0.0539, 0.0952, 0.1279], ["F", "8f", 0.0803, 0.3288, 0.4837], ["F", "8f", 0.1201, 0.2123, 0.2957], ["F", "8f", 0.1286, 0.1956, 0.9533], ["F", "8f", 0.1682, 0.2887, 0.7767], ["F", "8f", 0.25, 0.0612, 0.5869]], "relaxed_in": "r²SCAN+U (U = 1.7 eV on Mn and 2.5 eV on Fe)", "starting_structure": "a measured one from the Crystallography Open Database"}, "ground_state": {"method": "r²SCAN+U", "program": "dft", "energy_above_hull_meV_per_atom": 0, "magnetic_order": "ferrimagnetic"}, "notes_on_the_results": {"notes": ["The conduction band comes within 0.02 eV of its bottom at the zone-boundary point k = (0.5, 0.5, 0) too.", "Electrons, whose edge lies at Γ: 120 mₑ along b, 760 at 10° from the normal to the bc plane and 1900 at 10° from c, with a harmonic mean of 300. Their band comes within 0.02 eV of that edge at the zone-boundary point k = (0.5, 0.5, 0), where the gap counts as direct. Their density-of-states mass, that of one band with both spins which would hold as many carriers as all their valleys do, is 30.7 mₑ. Two bands of one spin meet at the edge. The other spin's edge lies about 3.11 eV higher.", "Holes, whose edge lies at the zone-boundary point k = (0.5, 0.5, 0): 9.67 mₑ along c, 28.8 along b and 370 along a, with a harmonic mean of 21.3. Their density-of-states mass, that of one band with both spins which would hold as many carriers as all their valleys do, is 9.08 mₑ. At the edge's own wavevector, the next band of its spin lies 0.08 eV lower. Among the states within 0.1 eV of the edge, that vertical distance falls to zero. The other spin's edge lies about 2.12 eV lower."], "on_the_method": {"known_error": "We have no test on magnets or on bands as narrow as its electrons' and holes', whose masses depend strongly on the functional and the U, and whose real carriers often hop as small polarons."}}, "run_times": {"this_property": ["r²SCAN+U single point with band energies, 8 runs (40 atoms, 80 k-points, spin-polarised): from 43 s (bands at 1 k-point) to 3.6 min (bands at 160 k-points) on 16 vCPUs (AMD EPYC), summing to 17 min.", "BoltzTraP2, band interpolation and Boltzmann transport (40 atoms, 14 bands, 114 irreducible k-points): 5 s on 4 vCPUs (AMD EPYC).", "Together these used 4.4 vCPU-hours."]}}